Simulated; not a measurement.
{"formula": "AcIrSbO", "space_group": "P4/nmm", "property": "Mössbauer parameters", "of": {"nucleus": "121Sb"}, "method": {"name": "r²SCAN", "program": "dft", "known_error": "In our tests its isomer shifts missed 16 measured ones by 0.5 mm/s on average, and its quadrupole couplings missed 83 measured ones of various elements, three of them Sb's, by 10% in the median."}, "notes": ["The parameters are for atoms at rest. Velocities are for the γ ray of 37.13 keV. The coupling is eQVzz, for the ground level's tabulated quadrupole moment Q of −543 mb (Stone, IAEA, INDC(NDS)-0833, 2021).", "The isomer shift is against InSb, from the density at the nucleus by a straight line that is fitted to the measured shifts of 16 sites. In our tests that line put InSb itself at +0.47 mm/s, and not at zero. How well it ranks similar crystals hasn't been tested.", "Spin–orbit coupling is left out, which can move the gradients at and beside Ir and Sb. In our tests it moved some heavy elements' by next to nothing, and Bi's in Bi₂Se₃ by over half."], "structure": {"origin_choice": 2, "cell": {"a": 4.281, "c": 9.353}, "sites": [["Ac", "2c", 0.25, 0.25, 0.366], ["Ir", "2a", 0.75, 0.25, 0], ["Sb", "2c", 0.25, 0.25, 0.8397], ["O", "2b", 0.75, 0.25, 0.5]], "relaxed_in": "r²SCAN", "starting_structure": "a calculated one from the Alexandria database"}, "values": {"sites": {"Sb": {"isomer_shift_mm_per_s": 1.48, "quadrupole_coupling_mm_per_s": 4.27, "Vzz_1e21_V_per_m2": -9.73, "asymmetry": 0, "Vzz_axis": "along c"}}}, "ground_state": {"method": "r²SCAN", "program": "dft", "energy_above_hull_meV_per_atom": 12, "magnetic_order": "none"}, "notes_on_the_results": {"notes": ["By Löwdin's projections, Sb's valence shell holds 1.52 s and 3.41 p electrons, of which the p orbital along the axis of Vzz holds 1.17 electrons, and the two across it 1.12 each on average. These counts move charge from anions to cations, so they compare only between sites with like neighbours, and to about 0.03 electron. In our tests an imbalance of under 0.2 electron followed the gradient poorly. In a few test crystals an s electron was worth about −19 mm/s of shift, and a p electron +1."]}, "run_times": {"this_property": ["r²SCAN single point with electric field gradients (8 atoms, 2,352 k-points): 23 s on 16 vCPUs (Intel Xeon).", "r²SCAN single point with electric field gradients (8 atoms, 1,152 k-points): 52 s on 4 vCPUs (Intel Xeon).", "r²SCAN single point (8 atoms, 512 k-points): 21 s on 4 vCPUs (Intel Xeon).", "Together these used 11 vCPU-minutes."]}}